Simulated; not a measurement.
{"formula": "CsNdZnTe3", "space_group": "Cmcm", "property": "lattice thermal conductivity", "of": {"temperature_K": 600}, "method": {"name": "the phonons' Boltzmann equation with three-phonon, four-phonon and isotope scattering, and wave-like tunnelling between branches, on forces from r²SCAN+rVV10", "program": "Our DFT code, phono3py 4.13 and FourPhonon 1.3, with our own scripts for the force constants", "known_error": "In our tests near 300 K, some in PBEsol, crystals that were too anharmonic for this method or had imaginary modes came out at 0.3 to 4 times the measured value."}, "notes": ["An element's sites are numbered in the order in which the structure lists them.", "Wavevectors q are in the reciprocal axes of the conventional cell. After ≡ comes the shortest equivalent one.", "Our tests of these vibrations against measurement had no crystal with a partly filled 4f shell in the core.", "The values leave out spin–orbit coupling.", "The remaining notes are on the crystal's structure and ground state.", "Nd is calculated as trivalent, with its 4f electrons held in the core, so their moment and levels are left out. Its PAW file is pslibrary's, regenerated with an added f projector that was set by agreement with VASP.", "The gap in r²SCAN+rVV10 is typically 20 to 30% too narrow, by our tests.", "With spin–orbit coupling a gap in r²SCAN+rVV10 is usually too narrow, so it needn't be nearer the real one than the gap without.", "The ground state's values with spin–orbit coupling are our DFT code's without it, plus the changes that VASP finds in r²SCAN, since our DFT code can't add it with our PAW files that hold 4f electrons in the core."], "caution": "Some of these results are doubtful; see the notes after them.", "structure": {"cell": {"a": 4.471, "b": 16.694, "c": 11.918}, "sites": [["Cs", "4c", 0, 0.2574, 0.25], ["Nd", "4a", 0, 0, 0], ["Zn", "4c", 0, 0.5407, 0.25], ["Te", "4c", 0, 0.9418, 0.25], ["Te", "8f", 0, 0.3736, 0.5635]], "relaxed_in": "r²SCAN+rVV10", "starting_structure": "a measured one from the Crystallography Open Database"}, "values": {"conductivity_W_per_m_K": null}, "ground_state": {"method": "r²SCAN+rVV10", "program": "our DFT code", "energy_above_hull_meV_per_atom": 0, "magnetic_order_without_4f_moments": "none"}, "notes_on_the_results": {"notes": ["The conductivity isn't settled, since in displacements as large as thermal motion's at 600 K the cubic forces are 31.7% of the harmonic ones, and we trust force constants of the lattice at rest only up to 30%. Its phonons' widths are on average 6.6% of their frequencies. The fitted force constants give no imaginary phonon.", "The solution itself came to 0.49 W/(m K), as a mean over directions. That and the figures below may be far off, and count as no values. In our tests, crystals that were too anharmonic mostly came out at 0.4 to 0.9 times their measured conductivities, but CuI at 4 times. The force constants were fitted to the forces in 118 randomly displaced supercells, with Born charges found by perturbation theory in our DFT code with r²SCAN.", "By direction, the solution came to 0.75 W/(m K) along a, 0.24 along b and 0.48 along c.", "The heat capacity is 1.11 MJ/(m³ K). In displacements as large as classical thermal motion's, the cubic forces are 32% of the harmonic ones. The strongest bonds set that figure, which says little of a loosely held atom. Over all the modes, most of which carry little heat, the phonons' widths are on average 6.6% of their frequencies. Four-phonon collisions make 20% of the scattering of those that carry the heat.", "Half of the heat is carried by phonons below 31 cm⁻¹, and nine tenths below 87, in a spectrum that reaches 192. Half is carried by free paths of over 5.3 nm, in modes that hold 2.7% of the heat capacity. Half is carried by phonons that are faster than 1.3 km/s, and half by those that live longer than 4.2 ps. These medians follow whichever modes still carry the heat, so more scattering can raise them. Those figures are of the mean over directions. In the worst one, half of the heat is carried by modes that hold 0.42% of the heat capacity, and the carriers' velocities have a median component that way of 0.80 km/s, and their lifetimes a median of 6.2 ps. In the best, those are 1.7%, 1.2 km/s and 4.2 ps.", "By frequency, in steps of 20 cm⁻¹ from zero, the shares of the heat are 27, 37, 14, 9, 3, 2 and 2%, with 4% above 140. By branch, counted from the lowest at each wavevector, the first 6 carry 17, 20, 18, 8, 7 and 2%, and the other 30 together 29%.", "These are the 8 modes with the largest shares of the heat on this mesh of 750 wavevectors, each with its number of equivalent wavevectors, its frequency, speed and lifetime, and their joint share: branch 3 at q = (1/15, 0, 0), ×2, 15 cm⁻¹, 3.0 km/s, 27 ps, 3.1%; branch 2 at q = (1/15, 0, 1/5), ×4, 15 cm⁻¹, 1.8 km/s, 24 ps, 1.7%; branch 3 at q = (1/15, 1/5, 0), ×4, 18 cm⁻¹, 2.8 km/s, 8.9 ps, 1.5%; branch 3 at q = (0, 1/5, 0), ×2, 9 cm⁻¹, 2.1 km/s, 33 ps, 1.4%; branch 2 at q = (1/15, 0, 0), ×2, 9 cm⁻¹, 1.7 km/s, 34 ps, 1.3%; branch 2 at q = (0, 0, 1/5), ×2, 10 cm⁻¹, 1.7 km/s, 28 ps, 1.2%; branch 2 at q = (1/15, 1/5, 1/5), ×8, 16 cm⁻¹, 1.6 km/s, 12 ps, 1.2%; branch 2 at q = (1/15, 1/5, 0), ×4, 9 cm⁻¹, 1.5 km/s, 24 ps, 1.1%. The modes nearest Γ also stand for the longer waves that the mesh misses, so their shares, and those of the lowest frequencies, depend on the mesh. The four-phonon rates are sampled at random, so the lifetime and share of a mode that is scattered mostly that way can be far off.", "It would be 23% higher without four-phonon scattering, the same with one isotope of each element, and 1% lower by relaxation times, which treat every collision as resisting the flow. Tunnelling between modes gives 24% of it, or 0.12 W/(m K), which is left out of the shares of the heat above. Our own correction for the longest sound waves, which phono3py's mesh samples poorly, gives 6% of the conductivity. In grains of 100 nm, whose walls scatter every phonon, it is 0.45 W/(m K), or 92% as much. That includes 0.12 W/(m K) of tunnelling, which was calculated again with the walls' scattering added to the modes' widths. Of the heat in those grains, tunnelling aside, half is carried below 33 cm⁻¹ and nine tenths below 96, and the lowest three branches carry 50%. With tunnelling, the conductivity within such a grain is 0.68 W/(m K) along a, 0.22 along b and 0.46 along c. Tunnelling isn't calculated again for the mean values without four-phonon scattering and with one isotope of each element, but is held at 0.12 W/(m K).", "By the fitted force constants, the lowest optical mode at Γ is 24 cm⁻¹, with 41% of its kinetic energy on Te (28% on Te2 and 13% on Te1), 29% on Nd and 29% on Cs; and the lowest mode of the waves that double the cell, at the zone-boundary point q = (1, 0, 0) ≡ (0, 1, 0), is 13 cm⁻¹, moving the atoms mostly along c, with 53% of its kinetic energy on Te (33% on Te2 and 20% on Te1), 24% on Nd and 14% on Cs. Under 40 cm⁻¹ the fit can be off by tens of cm⁻¹, and can hide a weak instability. A mode can be low because its atoms are heavy, so these shares needn't show which atom is held most loosely.", "At 600 K its phonons are strongly damped. Heat then also shifts their frequencies, which is left out, and can change the value by a third or more. The 4f levels of Nd, which scatter phonons and hold heat in a real crystal, are left out.", "A separate calculation of its harmonic spectrum, by frozen waves, found no imaginary mode at its own wavevectors.", "The remaining notes are on the crystal's structure and ground state.", "The ground state's band edges weren't searched for again with spin–orbit coupling, so its gap with that may be too wide."]}, "run_times": {"this_property": ["Drawing of randomly displaced supercells: 1 s on 4 vCPUs (AMD EPYC).", "Our DFT code, r²SCAN+rVV10 single point, 122 runs: from 13 s (48 atoms, 4 k-points) to 42 s (60 atoms, 8 k-points) on 16 vCPUs, summing to 43 min.", "Our DFT code, r²SCAN DFPT permittivity and Born charges with their ground state (12 atoms, 48 k-points, 256-point k-mesh for the field's response in a reduced basis): 4.5 min on 16 vCPUs (AMD EPYC).", "phono3py and FourPhonon, phonon Boltzmann transport with three-phonon scattering and randomly sampled four-phonon processes, after a fit of force constants to given forces (12 atoms, 750 three-phonon q-points): 4.0 min on 16 vCPUs (Intel Xeon).", "Together these used 14 vCPU-hours."]}}